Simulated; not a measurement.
{"material": "Zn(0001) on LiGaO₂(100) (β-NaFeO₂ structure)", "family": "metal films on oxides and halides", "design": {"metal": "Zn(0001)", "substrate": "LiGaO2(100)"}, "interface": "Zn(0001) on LiGaO₂(100) (β-NaFeO₂ structure)", "metal_structure": "hcp", "model": "A clean film on a clean face, at 0 K. It is strained to a common cell with at least six of its atoms to a layer, and never to a smaller one or a multiple of that, even where the two lattices match, so it usually meets the face at many different sites. The work of adhesion is the work to part them, or twice the metal's surface energy if that is less. The contact angle follows from it by the Young–Dupré equation.", "method": "r²SCAN+rVV10 with PAW, in the DFT code. The learned potential PET-MAD searched for the face's reconstruction and the film's placing, and DFT relaxed the lowest that it found, with the ceramic's lower half held and the film's outer layers rigid. There is no dipole correction. The search had left different reconstructions on the slab's top and its underside, and the film was laid on each. The first is the top's, and the second is the underside's, copied to the top. The work is counted from the more stable interface, which is the first, to the lower of the two bare slabs and of the two free films. The structures, the distances and the work before the sides relax are that interface's. The ceramic's surface energy is that of a slab with the lower of those two reconstructions on both sides, by r²SCAN+rVV10, with its own PAW datasets and a smooth cutoff centred on 540 eV. The metal's surface energy is for the film's own strain, by r²SCAN+rVV10, with its own PAW datasets and a smooth cutoff centred on 360 eV. The crystal was strained in the plane as the film is, and its planes' spacing was relaxed. A slab of eight such planes, with one cell in the plane and so no room to reconstruct, was relaxed, and counted from that crystal. With no strain that method gives 0.58 J/m², against 0.58 at 450 eV in the DFT code. Each material's crystal and the ceramic's surface energy were calculated once beforehand, and aren't among this design's timed runs. The crystals are from the DFT code.", "check_against_measurements": {"summary": "The work of adhesion was compared with published wetting, mostly read at second hand (Harding 1970, Ogino 1973, Li 1992, Gladkikh 2015, and others). Nearly all is of liquid drops, whose works were divided by 0.78, the median ratio of the liquids' measured tensions to the calculated surface energies. On 46 pairs, changes were 0.73 J/m² off, against 0.84 for predicting none, but changes of substrate alone were no better than predicting none, and Fe, Co and Ni on silica came out about 1 J/m² too low. So the least change is supported only for a change of metal. A single contact angle, fitted to all pairs, does better, at 0.60. Pairs that reacted in the laboratory were left out, though some are allowed here, such as Ti on MgO. The angle was not scored, and the height and the barrier are unchecked. Three pairs that were found later, on Y₂O₃ and BaTiO₃, were missed by 0.4 to 0.6 J/m², and leave those figures nearly as they are. Only 16 of the listed crystals were compared, so the rest are unchecked, as are films of Sb, Bi and compounds.", "properties": {"work of adhesion": {"bar": "missed, with an error in a change of 0.73 J/m² where at most 0.45 was allowed, and 73% of signs right where 80% were needed", "least_change_taken_as_resolved": "0.8 J/m²"}}, "failed": {"a work of adhesion's change between two substrates": "an error in a change of 0.68 J/m², against a bar of 0.45 and 0.60 for predicting no change"}}, "caution": "Some of these results are doubtful; see the notes after them.", "work_of_adhesion_J_per_m2": 0.5, "work_to_part_J_per_m2": 0.5, "work_to_part_before_sides_relax_J_per_m2": 2.0, "work_to_part_by_PET_MAD_J_per_m2": null, "given_back_as_sides_relax_J_per_m2": null, "contact_angle_degrees": 104, "metal_surface_energy_J_per_m2": 0.66, "ceramic_surface_energy_mean_of_both_faces_J_per_m2": 0.98, "first_layer_above_highest_ceramic_atom_angstrom": 2.19, "first_layer_to_nearest_ceramic_atom": {"Zn–O": {"least_angstrom": 1.94, "mean_angstrom": 2.89, "film_atoms": 15, "film_atoms_near_the_least": 5, "near_means_within_angstrom": 0.35}, "Zn–Ga": {"least_angstrom": 2.49, "mean_angstrom": 3.17, "film_atoms": 15, "film_atoms_near_the_least": 3, "near_means_within_angstrom": 0.35}, "Zn–Li": {"least_angstrom": 2.76, "mean_angstrom": 3.27, "film_atoms": 15, "film_atoms_near_the_least": 7, "near_means_within_angstrom": 0.35}}, "in_the_top_angstrom_of_a_cell_of_the_bare_face": "4 O, 2 Li and 2 Ga, for the reconstruction under the film", "area_angstrom2": 94.7, "film_principal_strains": [0.04, 0.0233], "angle_as_laid_between_film_shortest_in_plane_bond_and_face_shortest_repeat_degrees": 9.0, "k_mesh": [3, 2, 1], "electron_barrier_with_HSE06_edges_eV": 1.81, "ceramic_HSE06_gap_on_its_mesh_eV": 5.14, "barrier_range_over_the_middle_atoms_eV": 1.45, "barrier_definition": "The bulk's HSE06 conduction edge, lined up on the electrostatic potential at the slab's middle atoms, less the slab's r²SCAN+rVV10 Fermi level. The range is the span of those atoms' line-ups. That span is between single sites of a thin, relaxed slab, and isn't the mean's error. In 173 test designs the innermost atoms alone moved the mean by at most about 0.25 eV.", "crystals": ["LiGaO₂ is indexed in Pna21, with a = 5.373 Å, b = 6.331 Å, c = 4.986 Å, as DFT relaxed it. It started from the Crystallography Open Database's entry 1526802, which PET-MAD relaxed first."], "structure_relaxed_by_PET_MAD": {"cell_angstrom": [[-6.331, 4.986, 0.0], [-6.331, -9.973, 0.0], [0.0, 0.0, 29.398]], "elements": ["O", "O", "O", "Ga", "Ga", "Ga", "Li", "Li", "Li", "O", "O", "O", "O", "O", "O", "Li", "Li", "Li", "Ga", "Ga", "Ga", "O", "O", "O", "O", "O", "O", "Ga", "Ga", "Ga", "Li", "Li", "Li", "O", "O", "O", "O", "O", "O", "Li", "Li", "Li", "Ga", "Ga", "Ga", "O", "O", "O", "O", "O", "O", "Ga", "Ga", "Ga", "Li", "Li", "Li", "O", "O", "O", "O", "O", "O", "Li", "Li", "Li", "Ga", "Ga", "Ga", "O", "O", "O", "O", "O", "O", "Ga", "Ga", "Ga", "Li", "Li", "Li", "O", "O", "O", "O", "O", "O", "Li", "Li", "Li", "Ga", "Ga", "Ga", "O", "O", "O", "Zn", "Zn", "Zn", "Zn", "Zn", "Zn", "Zn", "Zn", "Zn", "Zn", "Zn", "Zn", "Zn", "Zn", "Zn", "Zn", "Zn", "Zn", "Zn", "Zn", "Zn", "Zn", "Zn", "Zn", "Zn", "Zn", "Zn", "Zn", "Zn", "Zn", "Zn", "Zn", "Zn", "Zn", "Zn", "Zn", "Zn", "Zn", "Zn", "Zn", "Zn", "Zn", "Zn", "Zn", "Zn", "Zn", "Zn", "Zn", "Zn", "Zn", "Zn", "Zn", "Zn", "Zn", "Zn", "Zn", "Zn", "Zn", "Zn", "Zn"], "positions_angstrom": [[-8.732, -4.344, 5.5], [-2.401, 0.642, 5.5], [-8.732, 0.642, 5.5], [-10.302, -4.935, 6.17], [-3.971, 0.051, 6.17], [-3.971, -4.935, 6.17], [-5.618, -2.471, 5.519], [-5.618, -7.458, 5.519], [-5.618, 2.515, 5.519], [-11.888, -4.318, 5.578], [-5.557, 0.669, 5.578], [-5.557, -4.318, 5.578], [-7.142, -1.802, 6.207], [-7.142, -6.788, 6.207], [-7.142, 3.185, 6.207], [-8.672, -7.469, 5.521], [-2.34, -2.483, 5.521], [-8.672, -2.483, 5.521], [-7.151, -4.99, 6.258], [-0.82, -0.004, 6.258], [-7.151, -0.004, 6.258], [-10.323, -1.801, 6.326], [-10.323, -6.787, 6.326], [-3.992, -1.801, 6.326], [-7.202, -4.408, 8.069], [-0.87, 0.578, 8.069], [-7.202, 0.578, 8.069], [-10.301, -2.41, 8.057], [-3.97, 2.577, 8.057], [-3.97, -2.41, 8.057], [-7.119, -2.441, 7.984], [-7.119, -7.427, 7.984], [-7.119, 2.545, 7.984], [-10.231, -4.308, 8.064], [-3.9, 0.679, 8.064], [-3.9, -4.308, 8.064], [-8.775, -1.822, 8.901], [-8.775, -6.808, 8.901], [-2.444, -1.822, 8.901], [-11.876, -4.936, 8.96], [-5.544, 0.05, 8.96], [-5.544, -4.936, 8.96], [-8.699, -4.957, 8.968], [-2.368, 0.029, 8.968], [-8.699, 0.029, 8.968], [-5.466, -6.9, 9.004], [-5.466, 3.073, 9.004], [-5.466, -1.914, 9.004], [-8.7, -4.405, 10.73], [-2.371, 0.595, 10.722], [-8.705, 0.578, 10.726], [-5.564, -7.432, 10.769], [-5.56, 2.544, 10.768], [-5.561, -2.45, 10.762], [-8.743, -2.434, 10.773], [-8.742, -7.41, 10.765], [-2.409, -2.439, 10.743], [-11.975, -4.302, 10.861], [-5.647, 0.688, 10.862], [-5.646, -4.303, 10.867], [-7.076, -1.811, 11.602], [-7.089, -6.783, 11.595], [-7.101, 3.188, 11.562], [-10.309, -4.921, 11.688], [-3.978, 0.068, 11.665], [-3.984, -4.95, 11.673], [-7.192, -4.932, 11.67], [-0.861, 0.05, 11.645], [-7.192, 0.036, 11.647], [-10.395, -1.928, 11.725], [-4.06, 3.075, 11.731], [-4.047, -1.903, 11.694], [-7.256, -4.384, 13.449], [-0.926, 0.598, 13.419], [-7.266, 0.605, 13.415], [-10.332, -2.43, 13.508], [-4.037, 2.554, 13.502], [-4.017, -2.445, 13.449], [-7.12, -2.408, 13.519], [-7.117, -7.4, 13.45], [-7.162, 2.549, 13.398], [-10.22, -4.297, 13.612], [-3.882, 0.701, 13.578], [-3.904, -4.289, 13.549], [-8.783, -1.796, 14.27], [-8.804, -6.789, 14.328], [-2.474, -1.824, 14.316], [-11.918, -4.962, 14.156], [-5.586, 0.068, 14.108], [-5.578, -4.945, 14.165], [-8.702, -4.891, 14.509], [-2.374, 0.074, 14.467], [-8.722, 0.039, 14.434], [-5.512, -6.826, 14.37], [-5.585, 3.119, 14.297], [-5.454, -1.8, 14.371], [-6.052, 2.915, 16.155], [-8.33, 4.922, 16.977], [-8.678, 2.363, 16.23], [-9.386, -0.194, 16.946], [-10.715, 6.092, 17.071], [-11.552, 3.379, 16.27], [-11.694, 0.909, 17.145], [-11.981, -1.846, 16.284], [-12.231, -4.368, 17.108], [-13.214, 5.428, 16.868], [-13.874, 2.65, 17.02], [-14.054, -0.147, 16.98], [-14.714, -2.588, 16.214], [-16.137, 1.402, 16.792], [-16.636, -1.143, 17.251], [-7.146, 4.397, 19.225], [-9.253, 6.042, 19.287], [-9.879, 3.321, 18.347], [-10.133, 0.798, 19.328], [-11.453, 7.683, 19.28], [-11.781, 5.062, 19.298], [-12.192, 2.485, 19.288], [-12.642, -0.267, 19.304], [-13.038, -2.903, 19.202], [-7.679, 1.839, 19.134], [-14.323, 4.172, 19.193], [-14.755, 1.482, 19.263], [-15.091, -1.259, 19.282], [-10.584, -1.867, 18.636], [-17.225, 0.452, 19.37], [-6.586, 2.99, 21.528], [-8.696, 4.652, 21.528], [-9.118, 1.993, 21.528], [-9.54, -0.666, 21.528], [-10.806, 6.314, 21.528], [-11.228, 3.655, 21.528], [-11.65, 0.996, 21.528], [-12.073, -1.664, 21.528], [-12.495, -4.323, 21.528], [-13.339, 5.317, 21.528], [-13.761, 2.658, 21.528], [-14.183, -0.002, 21.528], [-14.605, -2.661, 21.528], [-16.294, 1.661, 21.528], [-16.716, -0.999, 21.528], [-7.148, 4.431, 23.898], [-9.259, 6.093, 23.898], [-9.681, 3.434, 23.898], [-10.103, 0.774, 23.898], [-11.369, 7.755, 23.898], [-11.791, 5.096, 23.898], [-12.213, 2.436, 23.898], [-12.635, -0.223, 23.898], [-13.058, -2.882, 23.898], [-7.57, 1.771, 23.898], [-14.324, 4.098, 23.898], [-14.746, 1.439, 23.898], [-15.168, -1.22, 23.898], [-10.525, -1.885, 23.898], [-17.278, 0.442, 23.898]]}, "structure_relaxed_by_DFT": {"cell_angstrom": [[-6.331, 4.986, 0.0], [-6.331, -9.973, 0.0], [0.0, 0.0, 29.398]], "elements": ["O", "O", "O", "Ga", "Ga", "Ga", "Li", "Li", "Li", "O", "O", "O", "O", "O", "O", "Li", "Li", "Li", "Ga", "Ga", "Ga", "O", "O", "O", "O", "O", "O", "Ga", "Ga", "Ga", "Li", "Li", "Li", "O", "O", "O", "O", "O", "O", "Li", "Li", "Li", "Ga", "Ga", "Ga", "O", "O", "O", "O", "O", "O", "Ga", "Ga", "Ga", "Li", "Li", "Li", "O", "O", "O", "O", "O", "O", "Li", "Li", "Li", "Ga", "Ga", "Ga", "O", "O", "O", "O", "O", "O", "Ga", "Ga", "Ga", "Li", "Li", "Li", "O", "O", "O", "O", "O", "O", "Li", "Li", "Li", "Ga", "Ga", "Ga", "O", "O", "O", "Zn", "Zn", "Zn", "Zn", "Zn", "Zn", "Zn", "Zn", "Zn", "Zn", "Zn", "Zn", "Zn", "Zn", "Zn", "Zn", "Zn", "Zn", "Zn", "Zn", "Zn", "Zn", "Zn", "Zn", "Zn", "Zn", "Zn", "Zn", "Zn", "Zn", "Zn", "Zn", "Zn", "Zn", "Zn", "Zn", "Zn", "Zn", "Zn", "Zn", "Zn", "Zn", "Zn", "Zn", "Zn", "Zn", "Zn", "Zn", "Zn", "Zn", "Zn", "Zn", "Zn", "Zn", "Zn", "Zn", "Zn", "Zn", "Zn", "Zn"], "positions_angstrom": [[-8.732, -4.344, 5.5], [-2.401, 0.642, 5.5], [-8.732, 0.642, 5.5], [-10.302, -4.935, 6.17], [-3.971, 0.051, 6.17], [-3.971, -4.935, 6.17], [-5.618, -2.471, 5.519], [-5.618, -7.458, 5.519], [-5.618, 2.515, 5.519], [-11.888, -4.318, 5.578], [-5.557, 0.669, 5.578], [-5.557, -4.318, 5.578], [-7.142, -1.802, 6.207], [-7.142, -6.788, 6.207], [-7.142, 3.185, 6.207], [-8.672, -7.469, 5.521], [-2.34, -2.483, 5.521], [-8.672, -2.483, 5.521], [-7.151, -4.99, 6.258], [-0.82, -0.004, 6.258], [-7.151, -0.004, 6.258], [-10.323, -1.801, 6.326], [-10.323, -6.787, 6.326], [-3.992, -1.801, 6.326], [-7.202, -4.408, 8.069], [-0.87, 0.578, 8.069], [-7.202, 0.578, 8.069], [-10.301, -2.41, 8.057], [-3.97, 2.577, 8.057], [-3.97, -2.41, 8.057], [-7.119, -2.441, 7.984], [-7.119, -7.427, 7.984], [-7.119, 2.545, 7.984], [-10.231, -4.308, 8.064], [-3.9, 0.679, 8.064], [-3.9, -4.308, 8.064], [-8.775, -1.822, 8.901], [-8.775, -6.808, 8.901], [-2.444, -1.822, 8.901], [-11.876, -4.936, 8.96], [-5.544, 0.05, 8.96], [-5.544, -4.936, 8.96], [-8.699, -4.957, 8.968], [-2.368, 0.029, 8.968], [-8.699, 0.029, 8.968], [-5.466, -6.9, 9.004], [-5.466, 3.073, 9.004], [-5.466, -1.914, 9.004], [-8.702, -4.395, 10.718], [-2.374, 0.603, 10.712], [-8.702, 0.582, 10.718], [-5.563, -7.439, 10.762], [-5.558, 2.54, 10.765], [-5.559, -2.458, 10.755], [-8.741, -2.435, 10.777], [-8.75, -7.411, 10.766], [-2.412, -2.444, 10.743], [-11.974, -4.308, 10.851], [-5.645, 0.686, 10.852], [-5.642, -4.31, 10.851], [-7.073, -1.811, 11.582], [-7.097, -6.787, 11.562], [-7.107, 3.187, 11.536], [-10.303, -4.92, 11.682], [-3.979, 0.062, 11.655], [-3.978, -4.96, 11.659], [-7.194, -4.939, 11.647], [-0.865, 0.045, 11.627], [-7.192, 0.032, 11.638], [-10.39, -1.933, 11.694], [-4.058, 3.085, 11.712], [-4.043, -1.9, 11.665], [-7.251, -4.375, 13.408], [-0.925, 0.597, 13.391], [-7.26, 0.622, 13.388], [-10.325, -2.435, 13.484], [-4.032, 2.547, 13.486], [-4.017, -2.444, 13.424], [-7.107, -2.402, 13.504], [-7.126, -7.413, 13.412], [-7.171, 2.552, 13.366], [-10.194, -4.3, 13.596], [-3.874, 0.695, 13.542], [-3.894, -4.286, 13.517], [-8.768, -1.768, 14.188], [-8.788, -6.812, 14.288], [-2.463, -1.84, 14.266], [-11.907, -4.966, 14.115], [-5.583, 0.084, 14.092], [-5.579, -4.952, 14.098], [-8.678, -4.913, 14.487], [-2.371, 0.05, 14.427], [-8.712, 0.055, 14.416], [-5.531, -6.822, 14.283], [-5.594, 3.116, 14.248], [-5.44, -1.775, 14.344], [-6.126, 2.96, 16.112], [-8.418, 4.884, 16.9], [-8.776, 2.28, 16.23], [-9.521, -0.568, 16.874], [-10.757, 6.162, 16.955], [-11.477, 3.426, 16.262], [-11.632, 0.913, 16.977], [-11.987, -1.782, 16.225], [-12.325, -4.331, 16.946], [-13.281, 5.375, 16.81], [-13.829, 2.641, 16.918], [-14.076, -0.025, 16.875], [-14.651, -2.56, 16.218], [-16.251, 1.624, 16.868], [-16.639, -1.017, 17.054], [-7.131, 4.401, 19.123], [-9.258, 6.031, 19.161], [-9.769, 3.339, 18.524], [-10.079, 0.774, 19.155], [-11.407, 7.71, 19.121], [-11.776, 5.059, 19.173], [-12.183, 2.454, 19.131], [-12.626, -0.275, 19.147], [-13.047, -2.899, 19.054], [-7.597, 1.799, 19.048], [-14.301, 4.153, 19.097], [-14.73, 1.426, 19.154], [-15.106, -1.266, 19.127], [-10.536, -1.889, 19.089], [-17.235, 0.435, 19.218], [-6.56, 2.972, 21.379], [-8.67, 4.634, 21.379], [-9.092, 1.975, 21.379], [-9.514, -0.685, 21.379], [-10.781, 6.296, 21.379], [-11.203, 3.637, 21.379], [-11.625, 0.977, 21.379], [-12.047, -1.682, 21.379], [-12.469, -4.341, 21.379], [-13.313, 5.299, 21.379], [-13.735, 2.64, 21.379], [-14.157, -0.02, 21.379], [-14.579, -2.679, 21.379], [-16.268, 1.642, 21.379], [-16.69, -1.017, 21.379], [-7.122, 4.412, 23.75], [-9.233, 6.074, 23.75], [-9.655, 3.415, 23.75], [-10.077, 0.756, 23.75], [-11.343, 7.737, 23.75], [-11.765, 5.077, 23.75], [-12.188, 2.418, 23.75], [-12.61, -0.242, 23.75], [-13.032, -2.901, 23.75], [-7.544, 1.753, 23.75], [-14.298, 4.08, 23.75], [-14.72, 1.421, 23.75], [-15.142, -1.239, 23.75], [-10.499, -1.904, 23.75], [-17.253, 0.423, 23.75]]}, "notes_on_the_results": {"warnings": ["The interface on the other reconstruction lies within 0.1 J/m² of this one, which is too near to tell which would form. It has a height of 2.69 Å. It has a barrier of 0.99 eV.", "The film lies on a reconstruction that, when bare, is 0.67 J/m² above the other. The work to part assumes that the face has time to rebuild as it's bared, and would be 1.17 J/m² if it hadn't.", "The face's reconstructions come from short searches, so the film or the bare face may prefer yet another.", "To fit the cell, the film's area is enlarged by over 5%. The metal's surface energy is that strained film's. The comparison with measurements used unstrained ones, so it doesn't test this one.", "The work to part, the contact angle and any cap on the work of adhesion are the strained film's too. A thick film or a drop would shed the strain, and its values would need a less strained cell."], "why_null": "work_to_part_by_PET_MAD_J_per_m2 and given_back_as_sides_relax_J_per_m2 weren't calculated for the slabs that give the work to part."}, "run_times": ["search of a film's placings with PET-MAD (156 atoms): 171 s on 16 vCPUs (AMD EPYC).", "r²SCAN+rVV10 relaxation of a slab, 5 runs (60 to 156 atoms): 27 to 691 s each on 16 vCPUs (AMD EPYC, Intel Xeon).", "r²SCAN+rVV10 single point of a bare slab, 2 runs (96 atoms): 55 to 74 s each on 16 vCPUs (Intel Xeon).", "r²SCAN+rVV10 single point of a bare film in the DFT code, 2 runs (60 atoms): 66 to 71 s each on 16 vCPUs (Intel Xeon).", "r²SCAN+rVV10 single point of a joined cell, 2 runs (156 atoms): 67 to 73 s each on 16 vCPUs (AMD EPYC, Intel Xeon).", "r²SCAN+rVV10 single point of a crystal (16 atoms): 12 s on 16 vCPUs (Intel Xeon).", "HSE06 single point of a crystal (16 atoms): 16 s on 16 vCPUs (AMD EPYC).", "search of a film's placings with PET-MAD (156 atoms): 81 s on 16 vCPUs (AMD EPYC).", "r²SCAN+rVV10 relaxation of a joined cell (156 atoms): 404 s on 16 vCPUs (Intel Xeon).", "r²SCAN+rVV10 relaxation of a bare slab, 2 runs (96 atoms): 99 s each on 16 vCPUs (Intel Xeon).", "r²SCAN+rVV10 relaxation of a bare film in the DFT code, 2 runs (60 atoms): 94 to 242 s each on 16 vCPUs (Intel Xeon).", "r²SCAN+rVV10 relaxation of a metal's crystal and slab, 2 runs (2 to 8 atoms): 37 to 41 s each on 16 vCPUs (Intel Xeon)."]}